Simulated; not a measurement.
{"material": "Al0.75Sc0.25N with Si on 6.25% of the cation sites and compensating vacancies on 2.08% of the cation sites, stress-free", "series": ["Wurtzites with 3 Si on cation sites and 1 cation vacancy, in a cell of 48 formula units, stress-free: the host changes", "Al0.75Sc0.25N with 3 X on cation sites and 1 cation vacancy, in a cell of 48 formula units, stress-free: the element X changes", "Al0.75Sc0.25N with 3n Si on cation sites and n cation vacancies, in a cell of 48 formula units, stress-free: the number n changes"], "method": "Plane-wave PAW DFT in our DFT code, with static nuclei, in a neutral periodic cell of 48 formula units, Al32Sc12Si3N48. Structures were searched with the learned potential PET-MAD, which also proposed the steps, and relaxed on r²SCAN+rVV10's forces at the k-point (¼, ¼, ¼). Values in r²SCAN, PBEsol and LDA are each relaxed again in that functional, on its own lattice, and HSE06's are single points on the r²SCAN+rVV10 structures. Energies, gaps and charges are taken on four k-points that include Γ, after a search for lower electronic states, which also tries spin in the main method, and in the others if the gap is narrow. A gap is between the last filled and the first empty level there, a defect's included. The smooth cutoff is centred at 570 eV, or 510 eV in HSE06. The cell's size and c/a are free, and it keeps its hexagonal shape. The cations are in one fixed quasi-random arrangement. Coordinations are Hoppe's effective ones, with their weighted bond lengths. The dopants' and vacancies' sites aren't searched again in the reversed state, so it can differ in energy. Uniform reversal is a climbing elastic band on which the columns of atoms along c are held in step. The atoms are otherwise free. A barrier is its top over the starting state. That top wasn't tested for a second unstable direction, so a lower way may lie beside it. The polarisation is half the charge that a reversal moves along c, by Berry phases. Those phases, and the images' and the reversed state's energies, are at (¼, ¼, ¼). The steepest slope is the field along c at which the band's own path would run downhill throughout. Nothing is relaxed in a field, so it only estimates the intrinsic coercive field. Real films switch by nuclei and moving walls, at lower fields. The free path holds no atoms, and its barrier depends on the cell's size. It was searched with PET-MAD, on which its way between the saddles rests. The other methods have only the saddle that is highest in the main one.", "known_errors": ["The checks against measurements give mean differences, for r²SCAN+rVV10 unless another method is named. Our marks were set beforehand. A value's is in brackets, and changes between compositions or stresses have to be within 50% of their size, with 80% going the right way.", "The polarisation, against the remanent one of AlScN, AlBN, AlYN, AlGdN, GaScN and ZnMgO films: 7% off on 15 values (mark 10%); the changes are 37% off; 6 of 6 go the right way. This met our marks.", "The steepest slope of a uniform reversal's energy against its polarisation, in stress-free cells, against alloy films' coercive fields: 4.0 times as large on 9 values (mark 50%). This missed our marks. In clamped AlScN it's 6 times. Films switch by nuclei and moving walls.", "That slope's relative changes, against those of coercive fields: the changes are 39% off; 12 of 14 go the right way. This met our marks.", "Barriers have no measured values. Other dopants weren't checked, nor the effects of vacancies.", "VASP's r²SCAN+rVV10 differs by 1% on 6 barriers (of 228 meV per formula unit on average).", "In undoped crystals, on 24 barriers (of 409 meV per formula unit on average), the differences from the RPA are 3% for r²SCAN+rVV10, 4% for r²SCAN, 8% for PBEsol, 4% for LDA and 2% for HSE06.", "The free path is searched twice, the second time harder, and the lower sound one is kept. ", "Our DFT code warns that the Berry phases' mesh is coarse, but 2×2×4 k-points changed 7 polarisations by 0.2% at most.", "Another quasi-random arrangement of the dopants changed 12 uniform barriers by 4% on average, and 19 meV per formula unit at most."], "starting_state": {"r²SCAN+rVV10": {"a_A": 3.212, "c_A": 4.992, "c_over_a": 1.554, "mean_u": 0.3927, "least_and_most_buckling_of_a_column_A": [0.04, 0.7], "volume_per_cation_site_A3": 22.31, "by_element": {"Al": {"coordination": 3.9, "bond_A": 1.897, "bader_charge_e": 2.5}, "Sc": {"coordination": 4.0, "bond_A": 2.076, "bader_charge_e": 1.89}, "Si": {"coordination": 3.8, "bond_A": 1.772, "bader_charge_e": 3.13}, "N": {"coordination": 3.6, "bond_A": 1.912, "bader_charge_e": -2.33}}}, "gap_eV": {"r²SCAN+rVV10": 3.13, "HSE06": 4.0}}, "uniform_reversal": {"by the layered hexagonal structure": {"motion": "Each buckled layer flattens, and buckles the other way.", "barrier_meV_per_formula_unit": {"r²SCAN+rVV10": 137.8, "r²SCAN": 148.1, "PBEsol": 101.6, "LDA": 95.1, "HSE06": 136.4}, "polarisation_uC_per_cm2": {"r²SCAN+rVV10": 116.7, "r²SCAN": 117.0, "PBEsol": 115.5, "LDA": 116.6}, "steepest_slope_as_a_field_there_and_back_MV_per_cm": {"r²SCAN+rVV10": [19.1, 20.5], "r²SCAN": [20.3, 21.6], "PBEsol": [15.0, 16.4], "LDA": [14.7, 15.9]}, "reversed_state's_energy_meV_per_formula_unit": {"r²SCAN+rVV10": -0.8, "r²SCAN": -0.6, "PBEsol": -1.4, "LDA": -1.6}, "r²SCAN+rVV10": {"anions'_mean_travel_against_the_cations_A": 1.08, "effective_charge_of_an_anion_over_that_travel_e": -3.01, "images": {"charge_switched_uC_per_cm2": [0.0, 7.1, 18.0, 34.5, 58.8, 92.5, 139.8, 162.8, 184.8, 204.0, 217.5, 226.6, 233.3], "energy_meV_per_formula_unit": [0.0, 8.7, 35.8, 77.4, 118.1, 136.0, 137.3, 131.5, 109.6, 70.2, 32.5, 8.2, -0.8], "largest_force_left_eV_per_A": 0.05}}, "top": {"r²SCAN+rVV10": {"a_A": 3.369, "c_A": 4.298, "c_over_a": 1.276, "mean_u": 0.5196, "least_and_most_buckling_of_a_column_A": [-0.11, -0.02], "volume_per_cation_site_A3": 21.13, "by_element": {"Al": {"coordination": 4.3, "bond_A": 1.95, "bader_charge_e": 2.51}, "Sc": {"coordination": 4.7, "bond_A": 2.097, "bader_charge_e": 1.88}, "Si": {"coordination": 3.9, "bond_A": 1.806, "bader_charge_e": 3.13}, "N": {"coordination": 4.2, "bond_A": 1.965, "bader_charge_e": -2.34}}}, "gap_eV": {"r²SCAN+rVV10": 2.36, "HSE06": 3.23}}}}, "lowest_free_path_found": {"search": "PET-MAD relaxed 10 paths, towards 1 reversed state. The one that was kept, by its r²SCAN+rVV10 top, began as the route by the layered hexagonal structure, taken by single columns. It has 17 high summits in PET-MAD, of which r²SCAN+rVV10 refined 3.", "barrier_meV_per_formula_unit": {"r²SCAN+rVV10": 67.9, "r²SCAN": 67.1, "PBEsol": 63.4, "LDA": 64.3, "HSE06": 65.8}, "r²SCAN+rVV10": {"barrier_eV_per_cell": 3.26, "barrier_over_the_lowest_uniform_one": 0.49, "columns_at_the_top": {"under a fifth of the way": 8, "on their way": 3, "over four fifths of the way": 13}}, "top": {"r²SCAN+rVV10": {"a_A": 3.241, "c_A": 4.923, "c_over_a": 1.519, "mean_u": 0.5254, "least_and_most_buckling_of_a_column_A": [-0.59, 0.67], "volume_per_cation_site_A3": 22.39, "by_element": {"Al": {"coordination": 3.9, "bond_A": 1.894, "bader_charge_e": 2.5}, "Sc": {"coordination": 4.0, "bond_A": 2.083, "bader_charge_e": 1.9}, "Si": {"coordination": 3.8, "bond_A": 1.763, "bader_charge_e": 3.14}, "N": {"coordination": 3.6, "bond_A": 1.907, "bader_charge_e": -2.33}}}, "gap_eV": {"r²SCAN+rVV10": 3.03, "HSE06": 3.95}}}, "changes": {"from": "AlN with Sc on 25% of the cation sites, stress-free", "the barrier to uniform reversal by the layered hexagonal structure, in meV per formula unit": {"r²SCAN+rVV10": 20.4, "r²SCAN": 21.3, "PBEsol": 16.2, "LDA": 15.3, "HSE06": 21.1, "methods_agree_on_the_sign": "yes"}, "the barrier on the lowest free path found, in meV per formula unit": {"r²SCAN+rVV10": -7.3, "r²SCAN": -6.1, "PBEsol": -8.0, "LDA": -9.1, "HSE06": -6.5, "methods_agree_on_the_sign": "yes"}, "the polarisation that reverses by the layered hexagonal structure, in μC/cm²": {"r²SCAN+rVV10": -0.2, "r²SCAN": -0.3, "PBEsol": -0.1, "LDA": 0.0, "methods_agree_on_the_sign": "too close to tell"}}, "r²SCAN+rVV10_structure_at_the_top_by_the_layered_hexagonal_structure": {"cell_A": [[10.108, 0.0, 0.0], [0.0, 11.672, 0.0], [0.0, 0.0, 8.596]], "fractional_positions": {"Al": "0.9955 0.0037 0.9638; 0.1546 0.2533 0.9700; 0.9962 0.1637 0.2166; 0.1598 0.4178 0.2099; 0.9954 0.0022 0.4707; 0.1549 0.2520 0.4653; 0.9950 0.1702 0.7185; 0.1575 0.4146 0.7209; 0.9930 0.4985 0.9629; 0.1565 0.9193 0.2216; 0.9992 0.5018 0.4699; 0.1589 0.7506 0.4696; 0.9939 0.6640 0.7139; 0.1584 0.9178 0.7126; 0.3263 0.1690 0.2211; 0.5062 0.2497 0.4549; 0.3369 0.4988 0.9779; 0.5073 0.7453 0.9599; 0.5042 0.9187 0.2195; 0.5063 0.7516 0.4716; 0.5077 0.9138 0.7157; 0.8331 0.2529 0.9665; 0.6710 0.1573 0.2235; 0.6737 0.9977 0.4692; 0.8324 0.2455 0.4687; 0.6690 0.1670 0.7165; 0.8350 0.7472 0.9559; 0.8430 0.9151 0.2222; 0.6624 0.4955 0.4340; 0.8384 0.7497 0.4763; 0.6769 0.6621 0.7102; 0.8372 0.9160 0.7123", "Sc": "0.1580 0.7517 0.9653; 0.3314 0.9995 0.9714; 0.5042 0.2646 0.0030; 0.3336 0.9986 0.4685; 0.3304 0.1745 0.7209; 0.5128 0.4181 0.7208; 0.3332 0.6691 0.2173; 0.3372 0.4860 0.4477; 0.3333 0.6644 0.7152; 0.6752 0.9975 0.9691; 0.8418 0.4117 0.2260; 0.6750 0.6747 0.2223", "Si": "0.9996 0.6687 0.2183; 0.8330 0.4194 0.7083; 0.6693 0.5026 0.9924", "N": "0.9982 0.0036 0.2306; 0.1532 0.2521 0.2265; 0.9953 0.1649 0.4831; 0.1490 0.4118 0.4776; 0.9963 0.0041 0.7258; 0.1480 0.2560 0.7312; 0.9918 0.1674 0.9739; 0.1530 0.4175 0.9755; 0.0068 0.5188 0.2303; 0.1437 0.7523 0.2317; 0.9985 0.6632 0.4777; 0.1510 0.9126 0.4761; 0.9870 0.4968 0.7245; 0.1492 0.7533 0.7206; 0.9854 0.6571 0.9798; 0.1513 0.9235 0.9802; 0.3289 0.9953 0.2271; 0.5027 0.2191 0.2358; 0.3249 0.1802 0.4712; 0.5181 0.4098 0.4797; 0.3321 0.9877 0.7251; 0.5116 0.2443 0.7274; 0.3184 0.1781 0.9875; 0.5157 0.4411 0.9683; 0.3160 0.4966 0.2123; 0.5044 0.7618 0.2330; 0.3322 0.6765 0.4740; 0.5146 0.9135 0.4813; 0.3199 0.4897 0.7379; 0.5188 0.7493 0.7223; 0.3424 0.6680 0.9728; 0.5048 0.9043 0.9765; 0.6751 0.9930 0.2345; 0.8333 0.2364 0.2340; 0.6726 0.1622 0.4830; 0.8324 0.4170 0.4825; 0.6744 0.9993 0.7214; 0.8330 0.2648 0.7245; 0.6795 0.1716 0.9788; 0.8281 0.4184 0.9716; 0.6779 0.5033 0.2109; 0.8583 0.7527 0.2338; 0.6725 0.6612 0.4787; 0.8369 0.9136 0.4781; 0.6968 0.5039 0.7410; 0.8360 0.7505 0.7211; 0.6737 0.6605 0.9708; 0.8481 0.9054 0.9782"}}, "run_times": ["one route's r²SCAN+rVV10 relaxations and elastic bands in our DFT code, with starts and steps from PET-MAD (95 atoms): 592 s on 8 vCPUs (AMD EPYC).", "a search for paths with PET-MAD, and its r²SCAN+rVV10 saddles in our DFT code, 2 runs (95 atoms): 3,500 to 5,164 s each on 16 vCPUs (AMD EPYC, Intel Xeon).", "r²SCAN+rVV10 single points in our DFT code, with a search for lower electronic states and Bader charges (95 atoms): 2,246 s on 8 vCPUs (Intel Xeon).", "the phases, bands and saddle relaxed again in r²SCAN, in our DFT code, with steps from PET-MAD (95 atoms): 1,649 s on 8 vCPUs (Intel Xeon).", "r²SCAN single points in our DFT code, with a search for lower electronic states (95 atoms): 315 s on 8 vCPUs (AMD EPYC).", "the phases, bands and saddle relaxed again in PBEsol, in our DFT code, with steps from PET-MAD (95 atoms): 758 s on 8 vCPUs (Intel Xeon).", "PBEsol single points in our DFT code, with a search for lower electronic states (95 atoms): 162 s on 8 vCPUs (Intel Xeon).", "the phases, bands and saddle relaxed again in LDA, in our DFT code, with steps from PET-MAD (95 atoms): 732 s on 8 vCPUs (Intel Xeon).", "LDA single points in our DFT code, with a search for lower electronic states (95 atoms): 124 s on 8 vCPUs (Intel Xeon).", "HSE06 single points in our DFT code, with a search for lower electronic states (95 atoms): 2,819 s on 16 vCPUs (Intel Xeon).", "r²SCAN+rVV10 single points in our DFT code, with a search for lower electronic states and Berry phases (95 atoms): 552 s on 16 vCPUs (Intel Xeon).", "r²SCAN single points in our DFT code, with a search for lower electronic states and Berry phases (95 atoms): 577 s on 8 vCPUs (Intel Xeon).", "PBEsol single points in our DFT code, with a search for lower electronic states and Berry phases (95 atoms): 207 s on 8 vCPUs (Intel Xeon).", "LDA single points in our DFT code, with a search for lower electronic states and Berry phases (95 atoms): 177 s on 8 vCPUs (Intel Xeon)."]}